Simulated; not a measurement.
{"series": "exchange with a surface group, as the reaction changes (crystal: Ge; face: (001)-2×1; cover of the other sites: H; at a surface Sn atom next to Ge)", "what_changes": "the reaction", "about": "These values are gathered from the members' own records, and the series may have further members that aren't given here. A pair of members is compared in the methods that have both. The methods disagree on it if two put it in opposite orders, each by more than any stated margin, and it's otherwise too close to tell if one is within that margin. Signs are counted likewise. A percentage is null where the mean size is within the margin. Agreement between methods doesn't show that they're right.", "quantities": [{"quantity": "the barrier from the lowest earlier minimum on the surface to the saddle, in eV"}, {"quantity": "the largest rise on the whole way from the reactants to the products, any desorption included, in eV"}, {"quantity": "the saddle's energy from the gas, in eV"}, {"quantity": "the adsorption energy, in eV", "methods_and_checks": [{"for": ["AsH₃(g) + H* → AsH₂* + H₂(g)", "BCl₃(g) + H* → BCl₂* + HCl(g)", "BH₃(g) + H* → BH₂* + H₂(g)", "Ga(CH₃)₃(g) + H* → Ga(CH₃)₂* + CH₄(g)", "GeH₃SiH₃(g) + H* → GeH₃* + SiH₄(g)", "GeH₃SiH₃(g) + H* → SiH₃* + GeH₄(g)", "GeH₄(g) + H* → GeH₃* + H₂(g)", "Ge₂H₆(g) + H* → GeH₃* + GeH₄(g)", "PH₃(g) + H* → PH₂* + H₂(g)", "Si(SiH₃)₄(g) + H* → Si(SiH₃)₃* + SiH₄(g)", "SiHCl₃(g) + H* → SiHCl₂* + HCl(g)", "SiH₂Cl₂(g) + H* → SiHCl₂* + H₂(g)", "SiH₂Cl₂(g) + H* → SiH₂Cl* + HCl(g)", "SiH₃CH₃(g) + H* → SiH₂CH₃* + H₂(g)", "SiH₄(g) + H* → SiH₃* + H₂(g)", "Si₂H₆(g) + H* → SiH₃* + SiH₄(g)", "Si₂H₆(g) + H* → Si₂H₅* + H₂(g)", "Si₃H₈(g) + H* → SiH₃* + Si₂H₆(g)", "Si₃H₈(g) + H* → Si₂H₅* + SiH₄(g)", "SnCl₄(g) + H* → SnCl₃* + HCl(g)", "SnH₄(g) + H* → SnH₃* + H₂(g)"], "about": "Plane-wave PAW DFT on slabs in the DFT code, with no zero-point terms. A learned potential proposed the structures, r²SCAN+rVV10 converged them, and any other method is a single point on those. This sort of step hasn't been checked against measurements. Where 17 of our saddles' energies from the gas were set against experiments, mostly for small molecules on silicon and metals, r²SCAN+rVV10 was off by 0.38 eV on average (70% of their mean size), and too low in 16. On the same structures the error was 0.30 eV (55%) in rev-vdW-DF2, 0.28 eV (51%) in RPBE. RPBE has no dispersion term, so can put a state that dispersion binds, as it does a large adsorbed molecule, far too high. The methods' agreement is therefore also counted without it. A value “on a cluster” is a hybrid's on the slab, corrected to the named method on a cluster that is cut from it, and so isn't independent of that hybrid's."}, {"for": ["GaCl₃(g) + H* → GaCl₂* + HCl(g)", "Si₂Cl₆(g) + H* → SiCl₃* + SiHCl₃(g)"], "about": "Plane-wave PAW DFT on slabs in the DFT code, with no zero-point terms. A learned potential proposed the structures, r²SCAN+rVV10 converged them, and any other method is a single point on those. This sort of step hasn't been checked against measurements. Where 17 of our saddles' energies from the gas were set against experiments, mostly for small molecules on silicon and metals, r²SCAN+rVV10 was off by 0.38 eV on average (70% of their mean size), and too low in 16. On the same structures the error was 0.30 eV (55%) in rev-vdW-DF2, 0.28 eV (51%) in RPBE. RPBE has no dispersion term, so can put a state that dispersion binds, as it does a large adsorbed molecule, far too high. The methods' agreement is therefore also counted without it."}], "members": [{"member": "AsH₃(g) + H* → AsH₂* + H₂(g)", "r²SCAN+rVV10": -0.2, "CCSD(T) on a cluster": -0.25, "HSE06-D3(BJ)": -0.31, "rev-vdW-DF2": -0.18, "RPBE": 0.18, "ωB97M-V": -0.25}, {"member": "BCl₃(g) + H* → BCl₂* + HCl(g)", "r²SCAN+rVV10": -0.41, "CCSD(T) on a cluster": -0.36, "HSE06-D3(BJ)": -0.54, "rev-vdW-DF2": -0.39, "RPBE": 0.34, "ωB97M-V": -0.35}, {"member": "BH₃(g) + H* → BH₂* + H₂(g)", "note": "In its lowest product a fragment is also bonded to a further atom of the surface, and other members may have missed such a form.", "r²SCAN+rVV10": -1.03, "CCSD(T) on a cluster": -0.71, "HSE06-D3(BJ)": -1.05, "rev-vdW-DF2": -0.98, "RPBE": -0.76, "ωB97M-V": -0.77}, {"member": "Ga(CH₃)₃(g) + H* → Ga(CH₃)₂* + CH₄(g)", "r²SCAN+rVV10": -0.56, "CCSD(T) on a cluster": -0.6, "HSE06-D3(BJ)": -0.65, "rev-vdW-DF2": -0.46, "RPBE": 0.34, "ωB97M-V": -0.56}, {"member": "GaCl₃(g) + H* → GaCl₂* + HCl(g)", "r²SCAN+rVV10": -0.93, "HSE06-D3(BJ)": -1.05, "rev-vdW-DF2": -0.81, "RPBE": 0.0, "ωB97M-V": -0.89}, {"member": "GeH₃SiH₃(g) + H* → GeH₃* + SiH₄(g)", "note": "Its own record lists a doubt.", "r²SCAN+rVV10": -0.35, "CCSD(T) on a cluster": -0.46, "HSE06-D3(BJ)": -0.53, "rev-vdW-DF2": -0.31, "RPBE": 0.34, "ωB97M-V": -0.47}, {"member": "GeH₃SiH₃(g) + H* → SiH₃* + GeH₄(g)", "note": "Its own record lists a doubt.", "r²SCAN+rVV10": -0.35, "CCSD(T) on a cluster": -0.46, "HSE06-D3(BJ)": -0.53, "rev-vdW-DF2": -0.32, "RPBE": 0.33, "ωB97M-V": -0.47}, {"member": "GeH₄(g) + H* → GeH₃* + H₂(g)", "note": "Its own record lists a doubt.", "r²SCAN+rVV10": -0.21, "CCSD(T) on a cluster": -0.27, "HSE06-D3(BJ)": -0.32, "rev-vdW-DF2": -0.19, "RPBE": 0.18, "ωB97M-V": -0.28}, {"member": "Ge₂H₆(g) + H* → GeH₃* + GeH₄(g)", "note": "Its own record lists a doubt.", "r²SCAN+rVV10": -0.35, "CCSD(T) on a cluster": -0.46, "HSE06-D3(BJ)": -0.54, "rev-vdW-DF2": -0.31, "RPBE": 0.34, "ωB97M-V": -0.47}, {"member": "PH₃(g) + H* → PH₂* + H₂(g)", "r²SCAN+rVV10": -0.19, "CCSD(T) on a cluster": -0.22, "HSE06-D3(BJ)": -0.26, "rev-vdW-DF2": -0.17, "RPBE": 0.11, "ωB97M-V": -0.23}, {"member": "Si(SiH₃)₄(g) + H* → Si(SiH₃)₃* + SiH₄(g)", "note": "Its own record lists a doubt.", "r²SCAN+rVV10": -0.53, "CCSD(T) on a cluster": -0.77, "HSE06-D3(BJ)": -0.82, "rev-vdW-DF2": -0.52, "RPBE": 0.47, "ωB97M-V on a cluster": -0.77}, {"member": "SiHCl₃(g) + H* → SiHCl₂* + HCl(g)", "r²SCAN+rVV10": -0.31, "CCSD(T) on a cluster": -0.39, "HSE06-D3(BJ)": -0.48, "rev-vdW-DF2": -0.29, "RPBE": 0.24, "ωB97M-V": -0.39}, {"member": "SiH₂Cl₂(g) + H* → SiHCl₂* + H₂(g)", "note": "Its own record lists a doubt.", "r²SCAN+rVV10": -0.27, "CCSD(T) on a cluster": -0.33, "HSE06-D3(BJ)": -0.4, "rev-vdW-DF2": -0.24, "RPBE": 0.25, "ωB97M-V": -0.34}, {"member": "SiH₂Cl₂(g) + H* → SiH₂Cl* + HCl(g)", "r²SCAN+rVV10": -0.27, "CCSD(T) on a cluster": -0.34, "HSE06-D3(BJ)": -0.4, "rev-vdW-DF2": -0.24, "RPBE": 0.26, "ωB97M-V": -0.35}, {"member": "SiH₃CH₃(g) + H* → SiH₂CH₃* + H₂(g)", "note": "Its own record lists a doubt.", "r²SCAN+rVV10": -0.25, "CCSD(T) on a cluster": -0.32, "HSE06-D3(BJ)": -0.36, "rev-vdW-DF2": -0.24, "RPBE": 0.18, "ωB97M-V": -0.32}, {"member": "SiH₄(g) + H* → SiH₃* + H₂(g)", "note": "Its own record lists a doubt.", "r²SCAN+rVV10": -0.2, "CCSD(T) on a cluster": -0.26, "HSE06-D3(BJ)": -0.3, "rev-vdW-DF2": -0.19, "RPBE": 0.15, "ωB97M-V": -0.26}, {"member": "Si₂Cl₆(g) + H* → SiCl₃* + SiHCl₃(g)", "note": "Its own record lists a doubt.", "r²SCAN+rVV10": -0.44, "HSE06-D3(BJ)": -0.69, "rev-vdW-DF2": -0.39, "RPBE": 0.55, "ωB97M-V": -0.57}, {"member": "Si₂H₆(g) + H* → SiH₃* + SiH₄(g)", "r²SCAN+rVV10": -0.35, "CCSD(T) on a cluster": -0.46, "HSE06-D3(BJ)": -0.53, "rev-vdW-DF2": -0.33, "RPBE": 0.33, "ωB97M-V": -0.47}, {"member": "Si₂H₆(g) + H* → Si₂H₅* + H₂(g)", "r²SCAN+rVV10": -0.35, "CCSD(T) on a cluster": -0.46, "HSE06-D3(BJ)": -0.53, "rev-vdW-DF2": -0.32, "RPBE": 0.34, "ωB97M-V": -0.47}, {"member": "Si₃H₈(g) + H* → SiH₃* + Si₂H₆(g)", "r²SCAN+rVV10": -0.43, "CCSD(T) on a cluster": -0.59, "HSE06-D3(BJ)": -0.67, "rev-vdW-DF2": -0.4, "RPBE": 0.43, "ωB97M-V": -0.59}, {"member": "Si₃H₈(g) + H* → Si₂H₅* + SiH₄(g)", "note": "Its own record lists a doubt.", "r²SCAN+rVV10": -0.45, "CCSD(T) on a cluster": -0.61, "HSE06-D3(BJ)": -0.69, "rev-vdW-DF2": -0.43, "RPBE": 0.43, "ωB97M-V": -0.61}, {"member": "SnCl₄(g) + H* → SnCl₃* + HCl(g)", "r²SCAN+rVV10": -0.44, "HSE06-D3(BJ)": -0.62, "rev-vdW-DF2": -0.37, "RPBE": 0.46, "ωB97M-V on a cluster": -0.59}, {"member": "SnH₄(g) + H* → SnH₃* + H₂(g)", "r²SCAN+rVV10": -0.24, "CCSD(T) on a cluster": -0.31, "HSE06-D3(BJ)": -0.37, "rev-vdW-DF2": -0.21, "RPBE": 0.19, "ωB97M-V": -0.32}], "agreement": {"margin": 0.03, "all methods but CCSD(T) on a cluster and RPBE and ωB97M-V on a cluster": {"on_each_member's_sign": {"agree": 23, "disagree": 0}, "on_each_pair's_order": {"agree": 199, "disagree": 9, "too_close_to_tell": 45}}, "all methods": {"on_each_member's_sign": {"agree": 1, "disagree": 21, "too_close_to_tell": 1}, "on_each_pair's_order": {"agree": 42, "disagree": 173, "too_close_to_tell": 38}}, "HSE06-D3(BJ) against r²SCAN+rVV10": {"on_each_member's_sign": {"agree": 23, "disagree": 0}, "on_each_pair's_order": {"agree": 210, "disagree": 2, "too_close_to_tell": 41}, "mean_difference": -0.153, "mean_absolute_difference_as_percent_of_the_mean_size": 38.7, "mean_absolute_difference_in_changes_between_members_as_percent_of_their_mean_size": 34.0}, "rev-vdW-DF2 against r²SCAN+rVV10": {"on_each_member's_sign": {"agree": 23, "disagree": 0}, "on_each_pair's_order": {"agree": 213, "disagree": 0, "too_close_to_tell": 40}, "mean_difference": 0.0357, "mean_absolute_difference_as_percent_of_the_mean_size": 9.0, "mean_absolute_difference_in_changes_between_members_as_percent_of_their_mean_size": 12.8}, "ωB97M-V against r²SCAN+rVV10": {"on_each_member's_sign": {"agree": 21, "disagree": 0}, "on_each_pair's_order": {"agree": 168, "disagree": 8, "too_close_to_tell": 34}, "mean_difference": -0.0614, "mean_absolute_difference_as_percent_of_the_mean_size": 24.7, "mean_absolute_difference_in_changes_between_members_as_percent_of_their_mean_size": 42.8}, "RPBE against r²SCAN+rVV10": {"on_each_member's_sign": {"agree": 1, "disagree": 21, "too_close_to_tell": 1}, "on_each_pair's_order": {"agree": 48, "disagree": 154, "too_close_to_tell": 51}, "mean_difference": 0.643, "mean_absolute_difference_as_percent_of_the_mean_size": 162.3, "mean_absolute_difference_in_changes_between_members_as_percent_of_their_mean_size": 128.7}, "CCSD(T) on a cluster against r²SCAN+rVV10": {"on_each_member's_sign": {"agree": 20, "disagree": 0}, "on_each_pair's_order": {"agree": 153, "disagree": 6, "too_close_to_tell": 31}, "mean_difference": -0.0665, "mean_absolute_difference_as_percent_of_the_mean_size": 28.4, "mean_absolute_difference_in_changes_between_members_as_percent_of_their_mean_size": 54.1}, "ωB97M-V on a cluster against r²SCAN+rVV10": {"on_each_member's_sign": {"agree": 2, "disagree": 0}, "on_each_pair's_order": {"agree": 1, "disagree": 0}, "mean_difference": -0.195, "mean_absolute_difference_as_percent_of_the_mean_size": 40.2, "mean_absolute_difference_in_changes_between_members_as_percent_of_their_mean_size": 100.0}}}, {"quantity": "the reaction energy, in eV", "methods_and_checks": [{"for": ["AsH₃(g) + H* → AsH₂* + H₂(g)", "BCl₃(g) + H* → BCl₂* + HCl(g)", "BH₃(g) + H* → BH₂* + H₂(g)", "Ga(CH₃)₃(g) + H* → Ga(CH₃)₂* + CH₄(g)", "GeH₃SiH₃(g) + H* → GeH₃* + SiH₄(g)", "GeH₃SiH₃(g) + H* → SiH₃* + GeH₄(g)", "GeH₄(g) + H* → GeH₃* + H₂(g)", "Ge₂H₆(g) + H* → GeH₃* + GeH₄(g)", "PH₃(g) + H* → PH₂* + H₂(g)", "Si(SiH₃)₄(g) + H* → Si(SiH₃)₃* + SiH₄(g)", "SiHCl₃(g) + H* → SiHCl₂* + HCl(g)", "SiH₂Cl₂(g) + H* → SiHCl₂* + H₂(g)", "SiH₂Cl₂(g) + H* → SiH₂Cl* + HCl(g)", "SiH₃CH₃(g) + H* → SiH₂CH₃* + H₂(g)", "SiH₄(g) + H* → SiH₃* + H₂(g)", "Si₂H₆(g) + H* → SiH₃* + SiH₄(g)", "Si₂H₆(g) + H* → Si₂H₅* + H₂(g)", "Si₃H₈(g) + H* → SiH₃* + Si₂H₆(g)", "Si₃H₈(g) + H* → Si₂H₅* + SiH₄(g)", "SnCl₄(g) + H* → SnCl₃* + HCl(g)", "SnH₄(g) + H* → SnH₃* + H₂(g)"], "about": "Plane-wave PAW DFT on slabs in the DFT code, with no zero-point terms. A learned potential proposed the structures, r²SCAN+rVV10 converged them, and any other method is a single point on those. This sort of step hasn't been checked against measurements. Where 17 of our saddles' energies from the gas were set against experiments, mostly for small molecules on silicon and metals, r²SCAN+rVV10 was off by 0.38 eV on average (70% of their mean size), and too low in 16. On the same structures the error was 0.30 eV (55%) in rev-vdW-DF2, 0.28 eV (51%) in RPBE. RPBE has no dispersion term, so can put a state that dispersion binds, as it does a large adsorbed molecule, far too high. The methods' agreement is therefore also counted without it. A value “on a cluster” is a hybrid's on the slab, corrected to the named method on a cluster that is cut from it, and so isn't independent of that hybrid's."}, {"for": ["GaCl₃(g) + H* → GaCl₂* + HCl(g)", "GeCl₄(g) + H* → GeCl₃* + HCl(g)", "SiCl₄(g) + H* → SiCl₃* + HCl(g)", "Si₂Cl₆(g) + H* → SiCl₃* + SiHCl₃(g)"], "about": "Plane-wave PAW DFT on slabs in the DFT code, with no zero-point terms. A learned potential proposed the structures, r²SCAN+rVV10 converged them, and any other method is a single point on those. This sort of step hasn't been checked against measurements. Where 17 of our saddles' energies from the gas were set against experiments, mostly for small molecules on silicon and metals, r²SCAN+rVV10 was off by 0.38 eV on average (70% of their mean size), and too low in 16. On the same structures the error was 0.30 eV (55%) in rev-vdW-DF2, 0.28 eV (51%) in RPBE. RPBE has no dispersion term, so can put a state that dispersion binds, as it does a large adsorbed molecule, far too high. The methods' agreement is therefore also counted without it."}], "members": [{"member": "AsH₃(g) + H* → AsH₂* + H₂(g)", "r²SCAN+rVV10": -0.67, "CCSD(T) on a cluster": -0.64, "HSE06-D3(BJ)": -0.75, "rev-vdW-DF2": -0.71, "RPBE": -0.51, "ωB97M-V": -0.59}, {"member": "BCl₃(g) + H* → BCl₂* + HCl(g)", "r²SCAN+rVV10": 0.6, "CCSD(T) on a cluster": 0.49, "HSE06-D3(BJ)": 0.46, "rev-vdW-DF2": 0.55, "RPBE": 0.73, "ωB97M-V": 0.57}, {"member": "BH₃(g) + H* → BH₂* + H₂(g)", "note": "In its lowest product a fragment is also bonded to a further atom of the surface, and other members may have missed such a form.", "r²SCAN+rVV10": -0.43, "HSE06-D3(BJ)": -0.41, "rev-vdW-DF2": -0.52, "RPBE": -0.33, "ωB97M-V": -0.14}, {"member": "Ga(CH₃)₃(g) + H* → Ga(CH₃)₂* + CH₄(g)", "r²SCAN+rVV10": -1.28, "CCSD(T) on a cluster": -1.27, "HSE06-D3(BJ)": -1.4, "rev-vdW-DF2": -1.3, "RPBE": -0.91, "ωB97M-V": -1.2}, {"member": "GaCl₃(g) + H* → GaCl₂* + HCl(g)", "r²SCAN+rVV10": -0.07, "HSE06-D3(BJ)": -0.27, "rev-vdW-DF2": -0.19, "RPBE": 0.05, "ωB97M-V": -0.08}, {"member": "GeCl₄(g) + H* → GeCl₃* + HCl(g)", "r²SCAN+rVV10": -0.53, "HSE06-D3(BJ)": -0.78, "rev-vdW-DF2": -0.64, "RPBE": -0.17, "ωB97M-V": -0.57}, {"member": "GeH₃SiH₃(g) + H* → GeH₃* + SiH₄(g)", "note": "Its own record lists a doubt.", "r²SCAN+rVV10": -0.51, "HSE06-D3(BJ)": -0.6, "rev-vdW-DF2": -0.55, "RPBE": -0.4, "ωB97M-V": -0.54}, {"member": "GeH₃SiH₃(g) + H* → SiH₃* + GeH₄(g)", "note": "Its own record lists a doubt.", "r²SCAN+rVV10": -0.33, "CCSD(T) on a cluster": -0.36, "HSE06-D3(BJ)": -0.42, "rev-vdW-DF2": -0.35, "RPBE": -0.22, "ωB97M-V": -0.34}, {"member": "GeH₄(g) + H* → GeH₃* + H₂(g)", "note": "Its own record lists a doubt.", "r²SCAN+rVV10": -0.53, "HSE06-D3(BJ)": -0.62, "rev-vdW-DF2": -0.58, "RPBE": -0.4, "ωB97M-V": -0.48}, {"member": "Ge₂H₆(g) + H* → GeH₃* + GeH₄(g)", "note": "Its own record lists a doubt.", "r²SCAN+rVV10": -0.38, "HSE06-D3(BJ)": -0.47, "rev-vdW-DF2": -0.4, "RPBE": -0.27, "ωB97M-V": -0.38}, {"member": "PH₃(g) + H* → PH₂* + H₂(g)", "r²SCAN+rVV10": -0.43, "CCSD(T) on a cluster": -0.4, "HSE06-D3(BJ)": -0.49, "rev-vdW-DF2": -0.47, "RPBE": -0.29, "ωB97M-V": -0.34}, {"member": "Si(SiH₃)₄(g) + H* → Si(SiH₃)₃* + SiH₄(g)", "note": "Its own record lists a doubt.", "r²SCAN+rVV10": -0.83, "CCSD(T) on a cluster": -1.12, "HSE06-D3(BJ)": -1.09, "rev-vdW-DF2": -0.83, "RPBE": -0.05, "ωB97M-V on a cluster": -1.08}, {"member": "SiCl₄(g) + H* → SiCl₃* + HCl(g)", "r²SCAN+rVV10": 0.28, "HSE06-D3(BJ)": 0.0, "rev-vdW-DF2": 0.16, "RPBE": 0.54, "ωB97M-V": 0.23}, {"member": "SiHCl₃(g) + H* → SiHCl₂* + HCl(g)", "r²SCAN+rVV10": 0.4, "CCSD(T) on a cluster": 0.31, "HSE06-D3(BJ)": 0.15, "rev-vdW-DF2": 0.32, "RPBE": 0.7, "ωB97M-V": 0.36}, {"member": "SiH₂Cl₂(g) + H* → SiHCl₂* + H₂(g)", "note": "Its own record lists a doubt.", "r²SCAN+rVV10": -0.43, "CCSD(T) on a cluster": -0.43, "HSE06-D3(BJ)": -0.58, "rev-vdW-DF2": -0.47, "RPBE": -0.05, "ωB97M-V": -0.4}, {"member": "SiH₂Cl₂(g) + H* → SiH₂Cl* + HCl(g)", "r²SCAN+rVV10": 0.51, "CCSD(T) on a cluster": 0.46, "HSE06-D3(BJ)": 0.31, "rev-vdW-DF2": 0.43, "RPBE": 0.56, "ωB97M-V": 0.51}, {"member": "SiH₃CH₃(g) + H* → SiH₂CH₃* + H₂(g)", "note": "Its own record lists a doubt.", "r²SCAN+rVV10": -0.4, "CCSD(T) on a cluster": -0.4, "HSE06-D3(BJ)": -0.51, "rev-vdW-DF2": -0.44, "RPBE": -0.12, "ωB97M-V": -0.35}, {"member": "SiH₄(g) + H* → SiH₃* + H₂(g)", "note": "Its own record lists a doubt.", "r²SCAN+rVV10": -0.34, "CCSD(T) on a cluster": -0.31, "HSE06-D3(BJ)": -0.42, "rev-vdW-DF2": -0.38, "RPBE": -0.22, "ωB97M-V": -0.27}, {"member": "Si₂Cl₆(g) + H* → SiCl₃* + SiHCl₃(g)", "note": "Its own record lists a doubt.", "r²SCAN+rVV10": -0.66, "HSE06-D3(BJ)": -0.81, "rev-vdW-DF2": -0.65, "RPBE": -0.33, "ωB97M-V": -0.76}, {"member": "Si₂H₆(g) + H* → SiH₃* + SiH₄(g)", "r²SCAN+rVV10": -0.46, "CCSD(T) on a cluster": -0.52, "HSE06-D3(BJ)": -0.54, "rev-vdW-DF2": -0.49, "RPBE": -0.34, "ωB97M-V": -0.51}, {"member": "Si₂H₆(g) + H* → Si₂H₅* + H₂(g)", "r²SCAN+rVV10": -0.54, "CCSD(T) on a cluster": -0.58, "HSE06-D3(BJ)": -0.71, "rev-vdW-DF2": -0.57, "RPBE": -0.11, "ωB97M-V": -0.52}, {"member": "Si₃H₈(g) + H* → SiH₃* + Si₂H₆(g)", "r²SCAN+rVV10": -0.41, "CCSD(T) on a cluster": -0.46, "HSE06-D3(BJ)": -0.48, "rev-vdW-DF2": -0.43, "RPBE": -0.31, "ωB97M-V": -0.45}, {"member": "Si₃H₈(g) + H* → Si₂H₅* + SiH₄(g)", "note": "Its own record lists a doubt. In RPBE another of its products lies lower.", "r²SCAN+rVV10": -0.6, "HSE06-D3(BJ)": -0.75, "rev-vdW-DF2": -0.62, "RPBE": -0.19, "ωB97M-V": -0.7}, {"member": "SnCl₄(g) + H* → SnCl₃* + HCl(g)", "r²SCAN+rVV10": -0.67, "HSE06-D3(BJ)": -0.96, "rev-vdW-DF2": -0.76, "RPBE": -0.24, "ωB97M-V on a cluster": -0.8}, {"member": "SnH₄(g) + H* → SnH₃* + H₂(g)", "r²SCAN+rVV10": -0.82, "CCSD(T) on a cluster": -0.83, "HSE06-D3(BJ)": -0.92, "rev-vdW-DF2": -0.85, "RPBE": -0.63, "ωB97M-V": -0.75}], "agreement": {"margin": 0.03, "all methods but CCSD(T) on a cluster and RPBE and ωB97M-V on a cluster": {"on_each_member's_sign": {"agree": 24, "disagree": 0, "too_close_to_tell": 1}, "on_each_pair's_order": {"agree": 252, "disagree": 14, "too_close_to_tell": 34}}, "all methods": {"on_each_member's_sign": {"agree": 23, "disagree": 1, "too_close_to_tell": 1}, "on_each_pair's_order": {"agree": 190, "disagree": 75, "too_close_to_tell": 35}}, "HSE06-D3(BJ) against r²SCAN+rVV10": {"on_each_member's_sign": {"agree": 24, "disagree": 0, "too_close_to_tell": 1}, "on_each_pair's_order": {"agree": 263, "disagree": 2, "too_close_to_tell": 35}, "mean_difference": -0.141, "mean_absolute_difference_as_percent_of_the_mean_size": 27.2, "mean_absolute_difference_in_changes_between_members_as_percent_of_their_mean_size": 19.5}, "rev-vdW-DF2 against r²SCAN+rVV10": {"on_each_member's_sign": {"agree": 25, "disagree": 0}, "on_each_pair's_order": {"agree": 269, "disagree": 0, "too_close_to_tell": 31}, "mean_difference": -0.0484, "mean_absolute_difference_as_percent_of_the_mean_size": 9.4, "mean_absolute_difference_in_changes_between_members_as_percent_of_their_mean_size": 8.7}, "ωB97M-V against r²SCAN+rVV10": {"on_each_member's_sign": {"agree": 23, "disagree": 0}, "on_each_pair's_order": {"agree": 216, "disagree": 5, "too_close_to_tell": 32}, "mean_difference": 0.0143, "mean_absolute_difference_as_percent_of_the_mean_size": 11.5, "mean_absolute_difference_in_changes_between_members_as_percent_of_their_mean_size": 18.7}, "RPBE against r²SCAN+rVV10": {"on_each_member's_sign": {"agree": 24, "disagree": 1}, "on_each_pair's_order": {"agree": 208, "disagree": 51, "too_close_to_tell": 41}, "mean_difference": 0.241, "mean_absolute_difference_as_percent_of_the_mean_size": 45.9, "mean_absolute_difference_in_changes_between_members_as_percent_of_their_mean_size": 38.4}, "CCSD(T) on a cluster against r²SCAN+rVV10": {"on_each_member's_sign": {"agree": 15, "disagree": 0}, "on_each_pair's_order": {"agree": 94, "disagree": 0, "too_close_to_tell": 11}, "mean_difference": -0.042, "mean_absolute_difference_as_percent_of_the_mean_size": 9.8, "mean_absolute_difference_in_changes_between_members_as_percent_of_their_mean_size": 14.4}, "ωB97M-V on a cluster against r²SCAN+rVV10": {"on_each_member's_sign": {"agree": 2, "disagree": 0}, "on_each_pair's_order": {"agree": 1, "disagree": 0}, "mean_difference": -0.19, "mean_absolute_difference_as_percent_of_the_mean_size": 25.3, "mean_absolute_difference_in_changes_between_members_as_percent_of_their_mean_size": 75.0}}}]}